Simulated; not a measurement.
{"formula": "RbPtWO6", "space_group": "Imma", "property": "magnetic ground state among collinear orders", "method": {"name": "r²SCAN", "program": "dft", "known_error": "On oxides and halides that come out as metals without a U in our tests, it told rightly whether a magnet has a net moment or is an antiferromagnet in 25 of 44, and gave moments to 32 of 38 that have no magnetic order. Its competing phases and elements may have used any of our builds. Put on one zero, their energies agreed within 0.13 meV per atom in nine of ten, but about one magnetic run in fifty ended in another state."}, "notes": ["The moments are spins alone, and a site's is that within a sphere whose radius is about 0.4 of its atom's shortest bond.", "A label such as O1 counts that element's sites, in the structure's order.", "The values with spin–orbit coupling rest on a further run, with no atom moved and the spins started along c. All the others leave it out.", "Without a U, r²SCAN can turn an insulating oxide or halide with moments into a metal.", "r²SCAN can give a metal moments that are too large, or that the real one lacks, and can choose the wrong order."], "caution": "Some of these results are doubtful; see the notes after them.", "structure": {"cell": {"a": 7.06, "b": 7.303, "c": 10.258}, "sites": [["Rb", "4e", 0, 0.25, 0.6226], ["Pt", "4c", 0.25, 0.25, 0.25], ["W", "4a", 0, 0, 0], ["O", "4e", 0, 0.25, 0.3262], ["O", "4e", 0, 0.25, 0.9395], ["O", "16j", 0.1918, 0.0578, 0.1219]], "relaxed_in": "r²SCAN", "starting_structure": "a calculated one from the Alexandria database"}, "values": {"magnetic_order": "ferromagnetic", "kind_of_order_is_decided_in_this_method": true, "net_moment_μB_per_formula_unit": 0.45, "magnetisation_T": 0.04, "site_moments_μB": {"Pt": [0.28, -0.04], "O1": [0.3, 0.19, -0.28], "O2": 0.04, "O3": [0.06, 0.02]}, "spin_polarisation_at_fermi_level_percent": -58, "with_spin_orbit": {"sizes_of_spin_moments_μB": {"Pt": 0.04, "O": {"from": 0.0, "to": 0.11}}, "net_spin_moment_μB_per_formula_unit": 0.04}, "without_it_on_the_same_k_points": {"sizes_of_spin_moments_μB": {"Pt": {"from": 0.04, "to": 0.28}, "O": {"from": 0.01, "to": 0.3}}, "net_spin_moment_μB_per_formula_unit": 0.47}, "list_of_orders": [{"order": "parallel spins", "energy_meV_per_magnetic_atom": -17.7}, {"order": "parallel spins (0.1 μB on Pt)", "energy_meV_per_magnetic_atom": -2.1}, {"order": "no moments", "energy_meV_per_magnetic_atom": 5.8}]}, "ground_state": {"method": "r²SCAN", "program": "dft", "energy_above_hull_meV_per_atom": 82}, "notes_on_the_results": {"notes": ["By their coarse meshes of k-points, the list's energies can be several meV off.", "The polarisation is averaged over about 0.1 eV, and is negative since it favours the minority spin.", "This is the lowest state found from eight collinear starts. The list's distances and energies, per magnetic atom, are from rougher runs with fewer k-points, on the structure relaxed from parallel spins. With the full k-points, and relaxed only where that promised a gain, the best other state lies 27 meV per magnetic atom higher. The atoms that count as magnetic here are half of the Pt.", "In its magnetic order, a distortion shifts atoms by up to 0.05 Å, which is averaged out in the structure that is given.", "It isn't a half-metal: the majority spin has a gap of 0.18 eV, but the Fermi level lies 0.07 eV below it.", "Its states at the Fermi level have no value with spin–orbit coupling, since the ground state and the further runs with it and without it don't all have the same net moment, which may or may not be the coupling's doing."]}}